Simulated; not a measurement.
{"formula": "LaCuAu3", "space_group": "Cmcm", "property": "optical response and colour of a metal", "method": {"name": "r²SCAN", "program": "dft", "known_error": "In our tests on 21 metals, its reflectance near 633 nm missed the measured one by 4 percentage points in the median, but by 19 to 28 in copper, TiN and AuAl₂, and in an earlier test by 38 in VN."}, "notes": ["The spectrum is that of independent particles, without local fields or spin–orbit coupling. The free electrons' damping isn't calculated, but taken as 0.1 eV. The transitions between bands are smeared by 0.1 eV, and their lifetimes, which would smooth peaks and dips, are left out.", "A reflectance is a flat surface's at normal incidence, and the colour is that of its mirror reflection in daylight. They and ε are means over polarisations. The film is free-standing and has that mean ε, and the sunlight is AM1.5G. The sphere is far smaller than the wavelength, and a value for a range is a mean over photon energy.", "r²SCAN puts the filled d bands of Cu and Au too high, so any transitions from them begin too low, in a true metal by some tenths of an eV. r²SCAN misplaces the f levels of La, so the transitions from or to them are unreliable.", "The lowest plasmon is taken as the first energy at which ε₁ rises through zero with an ε₂ under 2, or under 5 if that zero is sharp. The strongest peak of energy loss can lie far higher. Over 8 eV ε₁ often grazes zero, so the plasmon can be many eV wide, and another zero could have counted. Its energy hasn't been tested against measurement."], "structure": {"cell": {"a": 6.644, "b": 10.504, "c": 6.008}, "sites": [["La", "4c", 0, 0.2231, 0.25], ["Cu", "4c", 0, 0.9189, 0.25], ["Au", "4c", 0, 0.6824, 0.25], ["Au", "8e", 0.2847, 0, 0]], "relaxed_in": "r²SCAN", "starting_structure": "a calculated one from the Alexandria database"}, "values": {"unscreened_plasma_energy_of_free_electrons_eV": 4.3, "least_unscreened_plasma_energy_over_polarisations_eV": 4.13, "polarisation_of_plasmon_and_onset": "none, as they are those of the mean ε", "lowest_plasmon_eV": 10.15, "interband_onset_eV": null, "reflectance_percent": {"450 nm": 44, "550 nm": 54, "633 nm": 55, "650 nm": 56}, "permittivity_at_633_nm": {"ε1": -4.4, "ε2": 14}, "interband_ε2": {"0.5 eV": 74, "0.75 eV": 55, "1 eV": 39, "1.25 eV": 27, "1.5 eV": 19, "2 eV": 14, "3 eV": 11, "5 eV": 6.9}, "plasmonic_quality_−ε1/ε2_at_633_nm": 0.32, "colour_CIELAB": {"L*": 78, "a*": 0, "b*": 9, "C*": 9}, "sunlight_absorbed_by_an_opaque_piece_percent": 38, "daylight_through_a_10_nm_film_percent": 34, "width_of_hyperbolic_range_eV": 0.0, "absorption_of_a_small_sphere_in_water_um2_per_um3": {"400 to 700 nm": 22, "700 to 1350 nm": 5.5}, "mean_interband_ε2_from_800_to_2500_nm": 41}, "ground_state": {"method": "r²SCAN", "program": "dft", "energy_above_hull_meV_per_atom": 100, "magnetic_order": "none"}, "notes_on_the_results": {"notes": ["The free electrons' plasma energy is 4.30 eV (4.5 along a, 4.1 along b and 4.2 along c). The mean ε₁ first rises through zero at 8.90 eV, but with an ε₂ of 2.4 that is too damped to count as a plasmon. With such a loss a zero counts only if its width is under a fifth of its energy, and this one's width is more than that energy. The lowest zero that is sharp, or has little loss, is the plasmon at 10.15 eV.", "The mean ε₂ of the transitions between bands is already over 1 at 0.3 eV, the lowest energy that is looked at, so no onset is given. A clear window, in which it stays under 1 just above the plasmon, is looked for only where the plasmon lies under 5 eV.", "At 633 nm, depending on the polarisation, it reflects 58% along a, 53% along b and 54% along c, a contrast of 6 points by the unrounded values.", "The absorption of a small sphere of it in water has no strong, clear peak between 0.5 and 5 eV, but rises to 72 μm² per μm³ by 5 eV. The sphere's plasmon needs ε₁ near −3.5 and a small ε₂.", "From 3.52 eV to 4.66 eV, ε₁ is negative for one polarisation and positive for another, and that is the widest of several such stretches. But to count as hyperbolic it has to be larger in size than ε₂ in both, and no such range is 0.05 eV wide. Within that stretch it comes nearest at 4.24 eV, where ε is −1.1 + 7.6i along a, 1.3 + 8.1i along b and −2.9 + 8.4i along c."]}, "run_times": {"this_property": ["r²SCAN single point with independent-particle optics (10 atoms, 300 k-points, 150-point k-mesh for the optics, 173 bands, k·p interpolation between the k-points): 2.6 min on 4 vCPUs (Intel Xeon)."]}}